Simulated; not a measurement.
{"formula": "CsRb2Ca2F7", "space_group": "I4/mmm", "property": "band gap", "method": {"name": "HSE06, without phonons or spin–orbit coupling, but for the values that name the coupling", "program": "dft"}, "notes": ["Coordinates of k are in the reciprocal axes of the conventional cell."], "values": {"band_gap_eV": 8.26, "gap_type": "indirect", "valence_top_at": "zone-boundary point k = (0.5, 0.5, 0)", "conduction_bottom_at": "Γ", "least_direct_gap_eV": 8.34, "least_direct_gap_at": "Γ", "band_gap_with_spin_orbit_eV": 8.26}, "structure": {"cell": {"a": 4.469, "c": 23.048}, "sites": [["Cs", "2a", 0, 0, 0], ["Rb", "4e", 0, 0, 0.1869], ["Ca", "4e", 0, 0, 0.4009], ["F", "2b", 0, 0, 0.5], ["F", "4e", 0, 0, 0.3047], ["F", "8g", 0, 0.5, 0.0992]], "relaxed_in": "r²SCAN", "starting_structure": "a calculated one from the Alexandria database"}, "ground_state": {"method": "r²SCAN", "program": "dft", "energy_above_hull_meV_per_atom": 4, "band_gap_eV": 7.01, "magnetic_order": "none"}, "notes_on_the_results": {"notes": ["Spin–orbit coupling doesn't change the gap in r²SCAN on this structure, and so is taken not to change HSE06's."], "on_the_method": {"known_error": "In our tests on 19 halides to which it gave over 6 eV, HSE06 was 2 eV narrower than the measured gap on average."}}, "run_times": {"this_property": ["HSE06 single point with band energies (12 atoms, 25 k-points, bands at 4 k-points): 12 s on 16 vCPUs (Intel Xeon).", "r²SCAN+SOC single point with band energies (12 atoms, 49 k-points, with a search for the band edges over many further k-points): 12 s on 16 vCPUs (Intel Xeon).", "Together these used 6.4 vCPU-minutes.", "Of these, the runs added for a study of the band edges with spin–orbit coupling (methods run: r²SCAN+SOC) used 3.2 vCPU-minutes.", "A calculation may also rest on runs that weren't added for it."]}}